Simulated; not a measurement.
{"formula": "ZnAlON", "space_group": "Pmc2_1", "property": "point defect", "of": {"defect": "N vacancy"}, "method": {"name": "DD-RSH-CAM supercell at one k-point, with the atoms held where r²SCAN left them after a search in PBEsol, and corrected for its size", "program": "VASP 6.6.1, with our DFT code for the band gap and the permittivities, and pydefect 0.10.1 for the correction", "known_error": "Seven anion vacancies' levels were 0.2 eV from measured ones on average."}, "notes": ["Charges from +3 to −1 were calculated, in a supercell of 64 atoms whose images lie 9.8 Å apart. There, at one mean-value k-point, away from Γ, VASP relaxed 13 defect structures with PBEsol, and then, with r²SCAN, the best at each charge that the defect held. A relaxation stops, often at its first step in the second functional, once it is predicted to gain under 4 meV more in the first or 8 meV in the second, and that gain is counted. One that runs out of steps may have up to 50 meV left. The size correction (after Kumagai and Oba) uses a static permittivity of 8.4 to 10.0 by axis.", "The remaining notes are on the crystal's structure and ground state.", "The gap of an oxide of Zn, Cd, In or tetravalent Sn in r²SCAN is often half the real one."], "caution": "Some of these results are doubtful; see the notes after them.", "values": {"host_band_gap_eV": 4.46, "stable_charges": [3, 1, 0, -1], "further_charges_may_be_stable": true, "transition_levels": [{"charges": "+3/+1", "above_valence_band_eV": 1.33, "below_conduction_band_eV": 3.13}, {"charges": "+1/0", "above_valence_band_eV": 4.11, "below_conduction_band_eV": 0.35}, {"charges": "0/-1", "above_valence_band_eV": 4.39, "below_conduction_band_eV": 0.07}]}, "structure": {"cell": {"a": 3.146, "b": 5.514, "c": 5.084}, "sites": [["Zn", "2a", 0, 0.1504, 0], ["Al", "2b", 0.5, 0.3352, 0.4872], ["O", "2b", 0.5, 0.3609, 0.8456], ["N", "2a", 0, 0.1899, 0.3849]], "relaxed_in": "r²SCAN", "starting_structure": "a calculated one from the Open Quantum Materials Database"}, "ground_state": {"method": "r²SCAN", "program": "our DFT code", "energy_above_hull_meV_per_atom": 0, "magnetic_order": "none"}, "notes_on_the_results": {"notes": ["VASP then ran DD-RSH-CAM on five of the defect's structures and on the perfect cell, with the atoms held. Those are the states that were stable in r²SCAN or might become so, and the hybrid hasn't tested any other charge. The valence-band top is the perfect cell's highest level, moved by r²SCAN's step from its k-point to the true top, and the gap of 4.5 eV is DD-RSH-CAM's by our DFT code. DD-RSH-CAM's share of exact exchange falls from 100% at short range to 24% at long range, which is the inverse of the crystal's electronic permittivity, and is half way between at 0.3 Å.", "As the Fermi level rises through the gap, the defect's charge goes from +3 to +1, then 0, then −1. (+3/+1) lies 1.33 eV above the valence-band top and 3.13 eV below the conduction-band bottom. It takes more than one electron at once, but there the charge +2 lies 0.07 eV higher, so near that a negative U isn't shown. (+1/0) lies 4.11 eV above the valence-band top and 0.35 eV below the conduction-band bottom. (0/−1) lies 4.39 eV above the valence-band top and 0.07 eV below the conduction-band bottom.", "Counting from the valence-band top, the study from r²SCAN's energies, in HSE06's gap of 3.4 eV, has (+3/+1) at 0.60 eV; (+1/0) at 3.34 eV. That puts (+3/+1) 2.84 eV and (+1/0) 0.10 eV below HSE06's conduction-band bottom.", "At a charge of +3, its 2 nearest Al (at first 1.84 Å away) move about 0.5 Å outwards, and its 2 nearest Zn (at first 1.97 Å away) move about 0.45 Å outwards. At a charge of +1, its 2 nearest Al (at first 1.84 Å away) move about 0.05 Å outwards, and its 2 nearest Zn (at first 1.97 Å away) move about 0.15 Å inwards. At a charge of 0, with one unpaired electron and 66% of the atoms' spin on two Zn, two Al and two N, its 2 nearest Al (at first 1.84 Å away) move by under 0.05 Å on average, and its 2 nearest Zn (at first 1.97 Å away) move about 0.2 Å inwards. At a charge of −1, its 2 nearest Al (at first 1.84 Å away) move by under 0.05 Å on average, and its 2 nearest Zn (at first 1.97 Å away) move by 0.2 to 0.4 Å inwards.", "The study in r²SCAN has these doubts, which the hybrid hasn't tested. With the Fermi level at the valence-band top, O on N's site and a distant vacancy of O together cost 1.8 eV less, so there this vacancy may turn into such a pair.", "The level (0/−1) lies so near the conduction-band bottom that the charge −1 may not be stable. In our tests on nine oxides of Zn, Cd or main-group metals, DD-RSH-CAM's gap was always wider than the measured one, by 0.7 eV on average. So this gap may be too wide, and levels may lie nearer one edge or both than is given."]}, "run_times": {"this_property": ["Our DFT code, r²SCAN DFPT permittivity and Born charges with their ground state (8 atoms, 168 k-points, further k-points of its own for the field's response): 9 s on 16 vCPUs (AMD EPYC).", "Our DFT code, RPA@r²SCAN dielectric matrix at one q-point with its ground state (8 atoms, 4 k-points, 792 empty bands, 150 eV screening cutoff): 19 s on 4 vCPUs (AMD EPYC).", "Our DFT code, DD-RSH-CAM single point (8 atoms, 108 k-points): 30 s on 16 vCPUs (AMD EPYC).", "Our DFT code, DD-RSH-CAM's screened stand-in single point with band energies (8 atoms, 108 k-points, bands at 4 k-points): 52 s on 16 vCPUs (AMD EPYC).", "Our DFT code, r²SCAN single point (8 atoms, 108 k-points): 6 s on 4 vCPUs (AMD EPYC).", "Our DFT code, HSE06 single point with band energies (8 atoms, 108 k-points, bands at 4 k-points): 34 s on 16 vCPUs (AMD EPYC).", "Our DFT code, r²SCAN single point with band energies (8 atoms, 250 k-points, bands at 4 k-points): 9 s on 4 vCPUs (AMD EPYC).", "Our DFT code, r²SCAN DFPT Γ-point phonons, permittivity and Born charges with their ground state (8 atoms, 168 k-points, further k-points of its own for the field's response): 18 s on 16 vCPUs (AMD EPYC).", "pydefect, finite-size charge corrections, 18 runs: 2 to 3 s each on 4 vCPUs (AMD EPYC), summing to 44 s.", "Its runs, timed or not, include those on the perfect crystal, and the semilocal search for the defect's structures."]}}